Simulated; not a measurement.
{"formula": "La2Pd4SnP3", "space_group": "P-4m2", "property": "electric field gradients and quadrupole couplings", "method": {"name": "r²SCAN", "program": "dft", "known_error": "In our tests on 74 crystals, 83 quadrupole couplings of various elements lay typically 10% from the measured ones, and within 25% four times in five, though small ones can be far off."}, "notes": ["The gradients are for atoms at rest. Vzz is the tensor's principal value of largest size. A coupling is the size of eQVzz/h, for the isotope's tabulated quadrupole moment Q (Stone, IAEA, INDC(NDS)-0833, 2021). A site's number counts its element's sites in the structure's order.", "Spin–orbit coupling is left out, which can move the gradients at and beside Sn. In our tests it moved some heavy elements' by next to nothing, and Bi's in Bi₂Se₃ by over half."], "caution": "Some of these results are doubtful; see the notes after them.", "values": {"sites": {"La": {"Vzz_1e21_V_per_m2": -4.82, "asymmetry": 0.85, "Vzz_axis": "at right angles to c", "isotope": "139La", "quadrupole_coupling_size_MHz": 24.0, "highest_NQR_line_MHz": 4.75}, "Pd1": {"Vzz_1e21_V_per_m2": null}, "Pd2": {"Vzz_1e21_V_per_m2": null}, "Pd3": {"Vzz_1e21_V_per_m2": null}, "Sn": {"Vzz_1e21_V_per_m2": -23.6, "asymmetry": 0.0}, "P1": {"Vzz_1e21_V_per_m2": -4.52, "asymmetry": 0.0}, "P2": {"Vzz_1e21_V_per_m2": -0.96, "asymmetry": 0.7}}}, "structure": {"cell": {"a": 4.226, "c": 10.698}, "sites": [["La", "2g", 0, 0.5, 0.2313], ["Pd", "1a", 0, 0, 0], ["Pd", "1b", 0.5, 0.5, 0], ["Pd", "2g", 0, 0.5, 0.6501], ["Sn", "1c", 0.5, 0.5, 0.5], ["P", "1d", 0, 0, 0.5], ["P", "2g", 0, 0.5, 0.8721]], "relaxed_in": "r²SCAN", "starting_structure": "a calculated one from the Alexandria database"}, "ground_state": {"method": "r²SCAN", "program": "dft", "energy_above_hull_meV_per_atom": 111, "magnetic_order": "none"}, "notes_on_the_results": {"notes": ["In 10²¹ V/m², Vzz comes out as +0.99 (asymmetry 0.00) at Pd1, +0.4 (asymmetry 0.00) at Pd2 and −6.55 (asymmetry 0.05) at Pd3. That isn't given as a value, since it's what is left of large parts that cancel, on which our codes have disagreed.", "At Sn, P1 and P2, a coarser mesh of k-points may change the gradient by up to a quarter, or by 0.04 × 10²¹ V/m² where it is small.", "Where the asymmetry is near 1, Vzz's sign and axis say little."]}, "run_times": {"this_property": ["r²SCAN single point with electric field gradients (10 atoms, 2,000 k-points): 26 s on 16 vCPUs (AMD EPYC).", "r²SCAN single point with electric field gradients (10 atoms, 968 k-points): 44 s on 4 vCPUs (AMD EPYC).", "Together these used 9.9 vCPU-minutes."]}}